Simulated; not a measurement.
{"material": "Hf₂Au on Ge(110)", "family": "metallic compounds on silicon and germanium", "design": {"semiconductor": "Ge", "face": "(110)", "contact": "Hf2Au"}, "name": "Hf₂Au on Ge(110)", "semiconductor": "Ge", "semiconductor_face": "(110)", "contact": "Hf2Au", "contact_structure": "relaxed from COD 1510176", "contact_space_group": "I4/mmm", "spin": "none, so any magnetic order is left out", "terminating_element": null, "segregated_element": null, "method": "Periodic cells of alternating semiconductor and contact, each with two interfaces and its own orientation of the contact, which takes the strain. The learned potential PET-MAD chose each cell's endings and arrangement. Our DFT code then relaxed all but the semiconductor's middle in r²SCAN (PAW, 480 eV). A barrier joins r²SCAN's Fermi level to the bulk's HSE06 band edges through the electrostatic potential in that middle, with spin–orbit coupling in the valence edge. It and the interface energy are means of the cell's two interfaces. The interface energy is against the bulk semiconductor and the strained contact, whose strain energy is the learned potential's, at the chemical potentials given, which are in the middle of any range that is left free, and against the pure element for any added atoms. That with no reservoir has each cell at the potentials that favour it least, of those that the two crystals allow. A relaxation has settled once its forces are under 0.12 eV/Å and the next step promises under 0.03 eV, or once they are under 0.35 eV/Å and two steps have gained under 0.03 eV.", "check_against_measurements": {"summary": "This method failed its comparison with measurements on such contacts. Against published barriers of 12 compound contacts on Si and Ge, half of them sputtered nitrides and most with one reading, it was 0.30 eV off (root mean square). The difference between two contacts was 0.36 eV off, which is worse than the 0.26 eV of predicting none, and had the right sign in only 7 of 18 pairs that differ by 0.2 eV or more. Three of the nitrides, including the worst miss, had an amorphous layer at the interface, which the calculation lacks, but it fails without them too. SiGe and interface energies are unchecked. So these values are this method's, and aren't known to be a real contact's.", "properties": {}}, "known_limit": "In the comparison with measurements, six of the seven contacts on Ge whose electron barriers were calculated under 0.35 eV measure 0.49 to 0.60 eV. So a low calculated electron barrier on Ge, or a high one for holes, is probably not a real contact's.", "notes": ["every interface is clean and at 0 K; the search lets the outer 3 to 4 Å of each crystal mix, which for a reactive metal can take up most or all of the contact, as that may be only 11 Å thick", "the search is short and can miss the lowest arrangement, and the barriers have no image lowering or band bending", "the k-mesh is shifted to leave out the zone's centre, so states at a band's very edge aren't sampled; a negative barrier means that the Fermi level lies in the band, and its size is rough", "VASP supplied the band edges' small steps from the k-mesh to the true extrema, and the spin–orbit shift"], "caution": "Some of these results are doubtful; see the notes after them.", "electron_barrier_eV": 0.47, "hole_barrier_eV": 0.19, "hse06_band_gap_eV": 0.65, "interface_energy_J_per_m2": 0.38, "interface_energy_with_no_reservoir_J_per_m2": 0.5, "values_are": "means over the cells", "cells_without_a_result": 0, "barrier_standard_error_eV": 0.07, "barrier_standard_error_is": "from the 0.14 eV by which such a contact's cells usually scatter", "chemical_potentials_against_the_elements_eV": {"Ge": 0.0, "Hf": -0.35, "Au": -0.69}, "cells": [{"contact_face": "(101)", "contact_strains_percent": [-0.5, -6.3], "area_angstrom2": 91.1, "formula": "Au21Ge111Hf50", "electron_barrier_eV": 0.56, "hole_barrier_eV": 0.09, "interface_energy_J_per_m2": 0.26, "k_mesh": [4, 4, 1], "largest_force_eV_per_angstrom": 0.087, "relaxation_settled": true, "thickest_mixed_layer_angstrom": 3.3, "contact_atoms": 71, "contact_atoms_over_3.6_angstrom_from_the_semiconductors": 34, "structure_from_the_learned_potential": {"lattice_angstrom": [[8.027, 5.676, 0.0], [-8.027, 5.676, 0.0], [4.508, -0.797, 42.554]], "species": ["Hf", "Hf", "Hf", "Hf", "Hf", "Au", "Au", "Au", "Au", "Au", "Hf", "Hf", "Ge", "Hf", "Hf", "Hf", "Ge", "Ge", "Hf", "Ge", "Hf", "Hf", "Hf", "Ge", "Ge", "Ge", "Ge", "Hf", "Ge", "Ge", "Ge", "Ge", "Ge", "Ge", "Ge", "Ge", "Ge", "Ge", "Ge", "Ge", "Ge", "Ge", "Ge", "Ge", "Ge", "Ge", "Ge", "Ge", "Ge", "Ge", "Ge", "Ge", "Ge", "Ge", "Ge", "Ge", "Ge", "Ge", "Ge", "Ge", "Ge", "Ge", "Ge", "Ge", "Ge", "Ge", "Ge", "Ge", "Ge", "Ge", "Ge", "Ge", "Ge", "Ge", "Ge", "Ge", "Ge", "Ge", "Ge", "Ge", "Ge", "Ge", "Ge", "Ge", "Ge", "Ge", "Ge", "Ge", "Ge", "Ge", "Ge", "Ge", "Ge", "Ge", "Ge", "Ge", "Ge", "Ge", "Ge", "Ge", "Ge", "Ge", "Ge", "Ge", "Ge", "Ge", "Ge", "Ge", "Ge", "Ge", "Ge", "Ge", "Ge", "Ge", "Ge", "Ge", "Ge", "Ge", "Ge", "Ge", "Ge", "Ge", "Ge", "Hf", "Ge", "Ge", "Au", "Ge", "Ge", "Hf", "Ge", "Ge", "Hf", "Hf", "Hf", "Ge", "Ge", "Hf", "Hf", "Hf", "Hf", "Hf", "Au", "Au", "Au", "Au", "Au", "Hf", "Hf", "Hf", "Hf", "Hf", "Hf", "Hf", "Hf", "Hf", "Hf", "Au", "Au", "Au", "Au", "Au", "Hf", "Hf", "Hf", "Hf", "Hf", "Hf", "Hf", "Hf", "Hf", "Hf", "Au", "Au", "Au", "Au", "Au", "Hf", "Hf", "Hf", "Hf", "Hf"], "cartesian_positions_angstrom": [[-2.757, 8.012, -18.616], [-1.065, 2.328, -18.355], [0.363, 8.016, -18.357], [3.63, 7.984, -18.26], [2.206, 2.397, -18.192], [3.554, 5.059, -17.136], [-6.163, 4.381, -17.048], [-2.506, 4.321, -17.038], [-1.258, 10.342, -17.107], [0.511, 4.271, -16.855], [-1.326, 6.725, -16.175], [0.464, 1.165, -16.076], [-3.356, 8.702, -16.117], [5.37, 6.927, -15.867], [-4.5, 6.296, -15.898], [1.995, 6.933, -15.662], [-4.278, 3.351, -15.44], [0.091, 8.826, -15.428], [2.554, 3.662, -14.634], [0.299, 5.229, -14.404], [-2.353, 4.638, -14.042], [-2.019, 9.878, -14.04], [1.824, 9.962, -13.821], [-2.94, 7.228, -13.77], [3.806, 6.014, -13.736], [1.768, 1.249, -13.68], [-0.828, 0.985, -13.601], [-0.433, 7.44, -12.835], [2.434, 7.705, -12.428], [-4.148, 4.198, -12.038], [-0.241, 10.128, -12.035], [-0.06, 4.384, -12.022], [-1.95, 2.692, -12.086], [4.195, 4.187, -12.001], [1.993, 2.942, -11.894], [-1.997, 7.257, -10.37], [2.006, 7.033, -10.078], [-3.951, 5.678, -10.075], [-6.009, 7.067, -9.983], [-0.077, 5.75, -9.967], [4.01, 5.623, -9.979], [7.981, 5.701, -9.967], [5.98, 7.115, -9.962], [-1.993, 8.433, -8.128], [2.016, 8.519, -8.079], [-4.025, 4.302, -8.037], [2.025, 2.844, -8.007], [-0.019, 9.905, -8.017], [-0.0, 4.248, -8.02], [-2.035, 2.88, -7.993], [4.061, 4.218, -7.99], [2.007, 7.095, -6.02], [-2.007, 7.095, -6.02], [6.02, 7.095, -6.02], [-6.02, 7.095, -6.02], [-4.013, 5.676, -6.02], [0.0, 0.0, -6.02], [0.0, 5.676, -6.02], [4.013, 5.676, -6.02], [-4.013, 4.257, -4.013], [0.0, 9.932, -4.013], [0.0, 4.257, -4.013], [4.013, 4.257, -4.013], [-2.007, 8.514, -4.013], [2.007, 2.838, -4.013], [2.007, 8.514, -4.013], [-2.007, 2.838, -4.013], [-2.007, 7.095, -2.007], [-6.02, 7.095, -2.007], [2.007, 7.095, -2.007], [6.02, 7.095, -2.007], [-8.027, 5.676, -2.007], [4.013, 5.676, -2.007], [-4.013, 5.676, -2.007], [0.0, 5.676, -2.007], [0.0, 9.932, 0.0], [4.013, 4.257, 0.0], [-4.013, 4.257, 0.0], [0.0, 4.257, 0.0], [2.007, 2.838, 0.0], [-2.007, 2.838, 0.0], [-2.007, 8.514, 0.0], [2.007, 8.514, 0.0], [-6.02, 7.095, 2.007], [6.02, 7.095, 2.007], [-2.007, 7.095, 2.007], [2.007, 7.095, 2.007], [4.013, 5.676, 2.007], [0.0, 5.676, 2.007], [-8.027, 5.676, 2.007], [-4.013, 5.676, 2.007], [4.013, 4.257, 4.013], [0.0, 4.257, 4.013], [0.0, 9.932, 4.013], [-4.013, 4.257, 4.013], [-2.007, 2.838, 4.013], [2.007, 8.514, 4.013], [2.007, 2.838, 4.013], [-2.007, 8.514, 4.013], [6.02, 7.095, 6.02], [2.007, 7.095, 6.02], [-6.02, 7.095, 6.02], [-2.007, 7.095, 6.02], [0.0, 5.676, 6.02], [-4.013, 5.676, 6.02], [4.013, 5.676, 6.02], [0.0, 0.0, 6.02], [2.037, 2.936, 7.92], [-4.068, 4.225, 7.988], [4.096, 4.273, 8.039], [0.012, 9.915, 8.009], [-0.033, 4.242, 8.02], [1.989, 8.451, 8.092], [-2.045, 2.813, 8.082], [-1.988, 8.439, 8.141], [-4.039, 5.677, 9.971], [2.07, 1.695, 10.0], [-0.013, 0.077, 9.978], [0.012, 5.561, 10.094], [3.975, 5.588, 10.149], [1.942, 7.18, 10.233], [-2.057, 1.515, 10.232], [-1.959, 7.09, 10.312], [-0.071, 3.129, 11.577], [-4.547, 3.849, 11.626], [-0.007, 9.574, 11.64], [3.039, 3.274, 11.858], [5.696, 4.714, 12.164], [-2.297, 4.747, 12.257], [-6.227, 5.984, 12.353], [0.347, 5.635, 12.797], [3.126, 5.708, 12.917], [5.196, 7.632, 13.0], [-1.689, 7.602, 13.062], [1.708, 8.037, 13.028], [-0.047, 1.742, 13.851], [-4.435, 7.433, 13.962], [-4.387, 4.443, 14.383], [-0.134, 10.122, 14.413], [1.728, 3.872, 14.534], [4.731, 4.187, 14.632], [-1.228, 4.165, 14.662], [0.202, 6.75, 15.312], [3.276, 6.792, 15.344], [6.252, 6.513, 15.565], [-6.28, 6.335, 15.565], [-2.752, 6.443, 15.67], [1.742, 8.807, 16.591], [-3.118, 2.989, 16.774], [-1.411, 8.645, 16.781], [3.359, 2.789, 16.883], [0.145, 2.773, 16.887], [-1.346, 5.295, 17.722], [1.757, 5.295, 17.528], [-4.634, 5.394, 17.713], [4.873, 5.318, 17.682], [0.099, 11.063, 17.699], [-1.545, 1.64, 19.066], [1.739, 1.598, 19.127], [3.291, 7.386, 18.938], [-2.955, 7.293, 19.082], [0.204, 7.367, 18.96], [-1.5, 9.657, 19.848], [1.741, 9.673, 19.817], [3.332, 3.907, 19.894], [-3.014, 3.988, 19.866], [0.188, 3.919, 19.905], [-1.355, 6.18, 21.178], [1.755, 6.159, 21.076], [-4.618, 6.162, 21.116], [4.879, 6.184, 21.111], [0.082, 0.481, 21.139], [-1.463, 2.777, 21.99], [1.716, 2.68, 22.016], [3.389, 8.591, 21.892], [-3.02, 8.429, 21.984], [0.116, 8.604, 21.939], [-1.566, 10.499, 23.328], [-6.267, 4.859, 23.26], [3.343, 4.764, 23.312], [-3.008, 4.831, 23.326], [0.179, 4.735, 23.375]]}, "structure_relaxed_in_r2scan": {"lattice_angstrom": [[8.027, 5.676, 0.0], [-8.027, 5.676, 0.0], [4.535, -0.944, 42.518]], "species": ["Hf", "Hf", "Hf", "Hf", "Hf", "Au", "Au", "Au", "Au", "Au", "Hf", "Hf", "Ge", "Hf", "Hf", "Hf", "Ge", "Ge", "Hf", "Ge", "Hf", "Hf", "Hf", "Ge", "Ge", "Ge", "Ge", "Hf", "Ge", "Ge", "Ge", "Ge", "Ge", "Ge", "Ge", "Ge", "Ge", "Ge", "Ge", "Ge", "Ge", "Ge", "Ge", "Ge", "Ge", "Ge", "Ge", "Ge", "Ge", "Ge", "Ge", "Ge", "Ge", "Ge", "Ge", "Ge", "Ge", "Ge", "Ge", "Ge", "Ge", "Ge", "Ge", "Ge", "Ge", "Ge", "Ge", "Ge", "Ge", "Ge", "Ge", "Ge", "Ge", "Ge", "Ge", "Ge", "Ge", "Ge", "Ge", "Ge", "Ge", "Ge", "Ge", "Ge", "Ge", "Ge", "Ge", "Ge", "Ge", "Ge", "Ge", "Ge", "Ge", "Ge", "Ge", "Ge", "Ge", "Ge", "Ge", "Ge", "Ge", "Ge", "Ge", "Ge", "Ge", "Ge", "Ge", "Ge", "Ge", "Ge", "Ge", "Ge", "Ge", "Ge", "Ge", "Ge", "Ge", "Ge", "Ge", "Ge", "Ge", "Ge", "Ge", "Hf", "Ge", "Ge", "Au", "Ge", "Ge", "Hf", "Ge", "Ge", "Hf", "Hf", "Hf", "Ge", "Ge", "Hf", "Hf", "Hf", "Hf", "Hf", "Au", "Au", "Au", "Au", "Au", "Hf", "Hf", "Hf", "Hf", "Hf", "Hf", "Hf", "Hf", "Hf", "Hf", "Au", "Au", "Au", "Au", "Au", "Hf", "Hf", "Hf", "Hf", "Hf", "Hf", "Hf", "Hf", "Hf", "Hf", "Au", "Au", "Au", "Au", "Au", "Hf", "Hf", "Hf", "Hf", "Hf"], "cartesian_positions_angstrom": [[-2.786, 8.05, -18.6], [-1.084, 2.352, -18.319], [0.362, 8.058, -18.388], [3.632, 8.015, -18.271], [2.148, 2.436, -18.189], [3.61, 5.086, -17.041], [-6.124, 4.376, -17.064], [-2.528, 4.341, -17.036], [-1.309, 10.33, -17.117], [0.403, 4.139, -16.642], [-1.299, 6.738, -16.18], [0.466, 1.099, -16.077], [-3.381, 8.683, -16.071], [5.4, 6.97, -15.843], [-4.508, 6.316, -15.942], [1.972, 6.976, -15.741], [-4.286, 3.324, -15.397], [0.096, 8.888, -15.426], [2.48, 3.629, -14.639], [0.319, 5.372, -14.304], [-2.32, 4.582, -14.075], [-2.028, 9.89, -14.053], [1.839, 9.951, -13.806], [-2.89, 7.188, -13.747], [3.78, 6.038, -13.773], [1.789, 1.221, -13.663], [-0.806, 0.988, -13.585], [-0.41, 7.51, -12.74], [2.435, 7.731, -12.388], [-4.091, 4.228, -12.057], [-0.286, 10.185, -12.038], [-0.056, 4.353, -11.993], [-1.94, 2.669, -12.08], [4.175, 4.186, -12.047], [1.998, 2.94, -11.874], [-1.989, 7.258, -10.324], [2.016, 7.024, -10.041], [-3.929, 5.671, -10.052], [-5.994, 7.052, -9.973], [-0.07, 5.745, -9.93], [4.004, 5.599, -10.0], [7.988, 5.716, -9.956], [5.974, 7.103, -9.953], [-1.989, 8.434, -8.103], [2.016, 8.525, -8.06], [-4.025, 4.296, -8.024], [2.031, 2.838, -8.005], [-0.018, 9.904, -8.011], [0.002, 4.222, -8.006], [-2.04, 2.874, -7.99], [4.062, 4.212, -7.992], [2.007, 7.095, -6.02], [-2.007, 7.095, -6.02], [6.02, 7.095, -6.02], [-6.02, 7.095, -6.02], [-4.013, 5.676, -6.02], [0.0, 0.0, -6.02], [0.0, 5.676, -6.02], [4.013, 5.676, -6.02], [-4.013, 4.257, -4.013], [0.0, 9.932, -4.013], [0.0, 4.257, -4.013], [4.013, 4.257, -4.013], [-2.007, 8.514, -4.013], [2.007, 2.838, -4.013], [2.007, 8.514, -4.013], [-2.007, 2.838, -4.013], [-2.007, 7.095, -2.007], [-6.02, 7.095, -2.007], [2.007, 7.095, -2.007], [6.02, 7.095, -2.007], [-8.027, 5.676, -2.007], [4.013, 5.676, -2.007], [-4.013, 5.676, -2.007], [0.0, 5.676, -2.007], [0.0, 9.932, 0.0], [4.013, 4.257, 0.0], [-4.013, 4.257, 0.0], [0.0, 4.257, 0.0], [2.007, 2.838, 0.0], [-2.007, 2.838, 0.0], [-2.007, 8.514, 0.0], [2.007, 8.514, 0.0], [-6.02, 7.095, 2.007], [6.02, 7.095, 2.007], [-2.007, 7.095, 2.007], [2.007, 7.095, 2.007], [4.013, 5.676, 2.007], [0.0, 5.676, 2.007], [-8.027, 5.676, 2.007], [-4.013, 5.676, 2.007], [4.013, 4.257, 4.013], [0.0, 4.257, 4.013], [0.0, 9.932, 4.013], [-4.013, 4.257, 4.013], [-2.007, 2.838, 4.013], [2.007, 8.514, 4.013], [2.007, 2.838, 4.013], [-2.007, 8.514, 4.013], [6.02, 7.095, 6.02], [2.007, 7.095, 6.02], [-6.02, 7.095, 6.02], [-2.007, 7.095, 6.02], [0.0, 5.676, 6.02], [-4.013, 5.676, 6.02], [4.013, 5.676, 6.02], [0.0, 0.0, 6.02], [2.026, 2.942, 7.912], [-4.058, 4.195, 7.948], [4.076, 4.29, 8.073], [-0.018, 9.925, 7.985], [-0.034, 4.245, 8.023], [1.962, 8.489, 8.043], [-2.024, 2.801, 8.088], [-2.014, 8.444, 8.146], [-4.043, 5.637, 9.901], [2.069, 1.574, 9.909], [-0.026, 0.082, 9.956], [-0.022, 5.67, 10.052], [3.847, 5.732, 10.123], [1.894, 7.283, 10.177], [-2.07, 1.49, 10.255], [-2.045, 7.084, 10.304], [-0.14, 3.187, 11.477], [-4.544, 3.935, 11.668], [0.068, 9.67, 11.721], [2.745, 3.214, 11.799], [5.814, 4.658, 12.321], [-2.296, 4.7, 12.339], [-6.207, 6.064, 12.39], [0.388, 5.626, 12.743], [3.141, 5.612, 12.74], [5.18, 7.593, 13.018], [-1.652, 7.655, 13.041], [1.75, 8.011, 12.976], [-0.061, 1.792, 13.817], [-4.372, 7.484, 13.942], [-4.349, 4.464, 14.41], [-0.103, 10.165, 14.468], [1.757, 3.94, 14.581], [4.753, 4.242, 14.686], [-1.202, 4.23, 14.704], [0.217, 6.803, 15.271], [3.312, 6.841, 15.256], [6.279, 6.538, 15.595], [-6.246, 6.38, 15.549], [-2.734, 6.462, 15.69], [1.768, 8.8, 16.606], [-3.085, 3.005, 16.794], [-1.409, 8.662, 16.798], [3.36, 2.817, 16.929], [0.178, 2.806, 16.919], [-1.344, 5.325, 17.724], [1.772, 5.328, 17.516], [-4.635, 5.416, 17.717], [4.888, 5.341, 17.687], [0.117, 11.084, 17.714], [-1.504, 1.614, 19.097], [1.724, 1.556, 19.192], [3.316, 7.378, 18.91], [-2.984, 7.269, 19.119], [0.206, 7.347, 18.978], [-1.511, 9.603, 19.845], [1.742, 9.625, 19.8], [3.33, 3.886, 19.869], [-2.997, 3.955, 19.85], [0.21, 3.908, 19.878], [-1.366, 6.136, 21.192], [1.778, 6.108, 21.061], [-4.623, 6.102, 21.142], [4.902, 6.11, 21.138], [0.072, 0.397, 21.183], [-1.448, 2.736, 21.932], [1.711, 2.617, 21.999], [3.392, 8.497, 21.831], [-3.038, 8.38, 21.983], [0.139, 8.516, 21.907], [-1.554, 10.359, 23.417], [-6.255, 4.711, 23.26], [3.334, 4.645, 23.323], [-3.0, 4.691, 23.31], [0.175, 4.641, 23.334]]}}, {"contact_face": "(001)", "contact_strains_percent": [3.5, -4.0], "area_angstrom2": 113.9, "formula": "Au33Ge140Hf69", "electron_barrier_eV": 0.43, "hole_barrier_eV": 0.22, "interface_energy_J_per_m2": 0.41, "rough_electron_barriers_at_the_semiconductors_upper_and_lower_faces_from_the_field_in_its_middle_eV": [0.58, 0.28], "k_mesh": [4, 2, 1], "largest_force_eV_per_angstrom": 0.057, "relaxation_settled": true, "thickest_mixed_layer_angstrom": 2.2, "contact_atoms": 102, "contact_atoms_over_3.6_angstrom_from_the_semiconductors": 72, "structure_from_the_learned_potential": {"lattice_angstrom": [[-8.027, 5.676, 0.0], [-4.013, -11.351, 0.0], [-1.4, 8.041, 45.793]], "species": ["Au", "Au", "Au", "Au", "Au", "Au", "Au", "Au", "Au", "Au", "Au", "Hf", "Hf", "Hf", "Hf", "Hf", "Hf", "Hf", "Hf", "Hf", "Hf", "Hf", "Ge", "Ge", "Ge", "Ge", "Ge", "Ge", "Ge", "Ge", "Ge", "Ge", "Hf", "Hf", "Ge", "Ge", "Ge", "Ge", "Ge", "Ge", "Ge", "Ge", "Ge", "Ge", "Ge", "Ge", "Ge", "Ge", "Ge", "Ge", "Ge", "Ge", "Ge", "Ge", "Ge", "Ge", "Ge", "Ge", "Ge", "Ge", "Ge", "Ge", "Ge", "Ge", "Ge", "Ge", "Ge", "Ge", "Ge", "Ge", "Ge", "Ge", "Ge", "Ge", "Ge", "Ge", "Ge", "Ge", "Ge", "Ge", "Ge", "Ge", "Ge", "Ge", "Ge", "Ge", "Ge", "Ge", "Ge", "Ge", "Ge", "Ge", "Ge", "Ge", "Ge", "Ge", "Ge", "Ge", "Ge", "Ge", "Ge", "Ge", "Ge", "Ge", "Ge", "Ge", "Ge", "Ge", "Ge", "Ge", "Ge", "Ge", "Ge", "Ge", "Ge", "Ge", "Ge", "Ge", "Ge", "Ge", "Ge", "Ge", "Ge", "Ge", "Ge", "Ge", "Ge", "Ge", "Ge", "Ge", "Ge", "Ge", "Ge", "Ge", "Ge", "Ge", "Ge", "Ge", "Ge", "Ge", "Ge", "Ge", "Ge", "Ge", "Ge", "Ge", "Ge", "Ge", "Ge", "Ge", "Ge", "Ge", "Ge", "Ge", "Hf", "Ge", "Ge", "Ge", "Ge", "Ge", "Ge", "Ge", "Ge", "Ge", "Ge", "Hf", "Hf", "Hf", "Hf", "Hf", "Hf", "Hf", "Hf", "Hf", "Hf", "Hf", "Au", "Au", "Au", "Au", "Au", "Au", "Au", "Au", "Au", "Au", "Au", "Hf", "Hf", "Hf", "Hf", "Hf", "Hf", "Hf", "Hf", "Hf", "Hf", "Hf", "Hf", "Hf", "Hf", "Hf", "Hf", "Hf", "Hf", "Hf", "Hf", "Hf", "Hf", "Au", "Au", "Au", "Au", "Au", "Au", "Au", "Au", "Au", "Au", "Au", "Hf", "Hf", "Hf", "Hf", "Hf", "Hf", "Hf", "Hf", "Hf", "Hf", "Hf", "Hf", "Hf", "Hf", "Hf", "Hf", "Hf", "Hf", "Hf", "Hf", "Hf", "Hf"], "cartesian_positions_angstrom": [[-5.478, -10.387, -16.332], [-5.905, 1.364, -16.182], [-4.034, -1.255, -16.125], [-8.977, -5.188, -16.088], [-7.702, 3.881, -16.153], [-8.315, -0.658, -16.073], [-2.171, -3.758, -16.063], [-7.18, -7.643, -16.077], [-10.817, -2.545, -16.023], [-4.693, -5.728, -15.983], [-6.519, -3.259, -15.968], [-3.602, 1.212, -14.479], [-11.435, -4.984, -14.451], [-1.804, -1.37, -14.261], [-5.562, 3.77, -14.278], [-6.078, -0.855, -14.134], [-7.956, 1.691, -14.108], [-5.01, -8.034, -14.124], [-8.718, -3.002, -14.055], [-2.322, -6.033, -14.062], [-4.294, -3.418, -14.023], [-6.93, -5.571, -13.897], [-9.372, -5.355, -12.76], [-4.532, -5.785, -12.587], [-5.703, 1.526, -12.571], [-7.402, -8.23, -12.619], [-2.022, -3.514, -12.435], [-3.812, -0.801, -12.476], [-6.494, -3.062, -12.39], [-8.191, -0.79, -12.385], [-7.805, 4.295, -12.364], [-11.028, -3.14, -12.281], [-1.519, 0.967, -12.271], [-5.868, -7.301, -10.757], [-7.987, -5.631, -10.323], [-5.97, 1.308, -10.109], [-4.039, -5.405, -10.053], [-10.135, -4.238, -10.145], [-6.117, -3.979, -10.062], [-1.927, -4.171, -10.065], [-8.038, -0.036, -10.048], [-7.988, 5.508, -10.078], [-3.973, -0.116, -10.051], [-2.025, 1.418, -9.735], [-8.06, -6.991, -8.134], [-4.003, -7.032, -8.084], [-5.961, 2.793, -8.101], [-8.077, -1.41, -8.022], [-10.063, -2.852, -8.066], [-7.987, 4.189, -8.017], [-1.993, -2.842, -8.013], [-4.001, -1.462, -8.006], [-6.065, -2.775, -7.961], [-6.045, -8.39, -7.885], [-6.02, -4.257, -6.02], [-6.02, 1.419, -6.02], [-2.007, -4.257, -6.02], [-2.007, 1.419, -6.02], [-10.033, -4.257, -6.02], [-4.013, 0.0, -6.02], [-8.027, -5.676, -6.02], [0.0, 0.0, -6.02], [-4.013, -5.676, -6.02], [-8.027, 0.0, -6.02], [-4.013, -1.419, -4.013], [-8.027, -7.095, -4.013], [-8.027, 4.257, -4.013], [-4.013, -7.095, -4.013], [-8.027, -1.419, -4.013], [-6.02, -8.514, -4.013], [-6.02, -2.838, -4.013], [-10.033, -2.838, -4.013], [-2.007, -2.838, -4.013], [-6.02, 2.838, -4.013], [-2.007, 1.419, -2.007], [-6.02, -4.257, -2.007], [-10.033, -4.257, -2.007], [-2.007, -4.257, -2.007], [-6.02, 1.419, -2.007], [-4.013, -5.676, -2.007], [-4.013, 0.0, -2.007], [-8.027, 0.0, -2.007], [0.0, 0.0, -2.007], [-8.027, -5.676, -2.007], [-4.013, -7.095, 0.0], [-4.013, -1.419, 0.0], [-8.027, -1.419, 0.0], [-8.027, 4.257, 0.0], [-8.027, -7.095, 0.0], [-2.007, -2.838, 0.0], [-6.02, -8.514, 0.0], [-6.02, 2.838, 0.0], [-10.033, -2.838, 0.0], [-6.02, -2.838, 0.0], [-2.007, -4.257, 2.007], [-2.007, 1.419, 2.007], [-6.02, 1.419, 2.007], [-10.033, -4.257, 2.007], [-6.02, -4.257, 2.007], [0.0, 0.0, 2.007], [-4.013, -5.676, 2.007], [-8.027, -5.676, 2.007], [-8.027, 0.0, 2.007], [-4.013, 0.0, 2.007], [-8.027, 4.257, 4.013], [-4.013, -7.095, 4.013], [-8.027, -7.095, 4.013], [-8.027, -1.419, 4.013], [-4.013, -1.419, 4.013], [-10.033, -2.838, 4.013], [-2.007, -2.838, 4.013], [-6.02, -2.838, 4.013], [-6.02, 2.838, 4.013], [-6.02, -8.514, 4.013], [-10.033, -4.257, 6.02], [-2.007, -4.257, 6.02], [-6.02, -4.257, 6.02], [-6.02, 1.419, 6.02], [-2.007, 1.419, 6.02], [-8.027, 0.0, 6.02], [0.0, 0.0, 6.02], [-4.013, 0.0, 6.02], [-8.027, -5.676, 6.02], [-4.013, -5.676, 6.02], [-8.03, 4.247, 8.016], [-4.031, -1.427, 8.02], [-6.023, 2.846, 8.017], [-6.006, -8.507, 8.022], [-8.016, -7.09, 8.04], [-8.034, -1.411, 8.045], [-2.022, -2.846, 8.041], [-4.003, -7.084, 8.05], [-10.026, -2.848, 8.046], [-6.033, -2.852, 8.052], [-4.046, 0.05, 9.975], [-1.984, 1.365, 9.977], [-7.995, 5.676, 10.005], [-6.061, 1.414, 10.006], [-8.07, 0.007, 10.062], [-9.997, -4.273, 10.061], [-7.998, -5.696, 10.072], [-2.04, -4.243, 10.074], [-4.009, -5.695, 10.101], [-6.025, -4.249, 10.1], [-8.022, 4.255, 11.988], [-6.033, 2.829, 11.992], [-4.084, -1.263, 12.008], [-7.947, -7.234, 11.996], [-2.094, -2.708, 12.0], [-5.956, -8.678, 12.015], [-8.093, -1.318, 12.149], [-9.968, -2.951, 12.151], [-4.059, -7.117, 12.173], [-5.977, -2.829, 12.172], [-5.018, -4.972, 14.175], [-8.589, 0.016, 14.319], [-9.483, -4.288, 14.322], [-7.558, -6.576, 14.321], [-4.185, -0.381, 14.332], [-5.859, -9.555, 14.339], [-2.492, -3.343, 14.335], [-7.979, 4.863, 14.356], [-6.08, 2.216, 14.357], [-6.654, -2.619, 14.658], [-3.392, -7.328, 14.659], [-9.821, -6.751, 16.011], [-8.25, 2.484, 16.017], [-2.062, -0.616, 16.031], [-3.968, 2.026, 16.034], [-6.402, -0.116, 16.026], [-3.64, -9.826, 16.027], [-9.029, -2.137, 16.161], [-4.471, -2.658, 16.209], [-5.571, -7.279, 16.212], [-7.322, -4.668, 16.247], [-2.708, -5.277, 16.241], [-5.012, -4.963, 17.927], [-4.246, -0.282, 17.996], [-5.787, -9.655, 18.0], [-7.938, 4.827, 17.998], [-6.109, 2.261, 18.0], [-8.523, 0.266, 18.04], [-9.54, -4.534, 18.04], [-3.277, -7.644, 18.04], [-6.762, -2.295, 18.047], [-7.71, -7.091, 18.072], [-2.332, -2.854, 18.076], [-2.827, -5.234, 19.867], [-5.413, -7.286, 19.907], [-3.61, -9.886, 19.938], [-2.09, -0.577, 19.94], [-4.616, -2.651, 19.907], [-7.204, -4.706, 19.864], [-3.929, 1.992, 19.943], [-6.418, -0.05, 19.935], [-9.031, -2.131, 19.843], [-9.805, -6.783, 19.958], [-8.254, 2.522, 19.954], [-2.463, -2.935, 21.951], [-5.016, -4.969, 21.946], [-3.181, -7.533, 21.932], [-5.754, -9.591, 21.98], [-4.278, -0.347, 21.981], [-6.849, -2.403, 21.925], [-7.567, -7.0, 21.953], [-6.103, 2.246, 21.998], [-8.671, 0.161, 21.93], [-9.381, -4.421, 21.933], [-7.952, 4.841, 21.998], [-2.114, -0.608, 23.863], [-4.665, -2.665, 23.853], [-2.825, -5.229, 23.873], [-5.372, -7.261, 23.863], [-3.916, 2.005, 23.849], [-6.494, -0.112, 23.846], [-7.191, -4.676, 23.888], [-9.747, -6.739, 23.827], [-8.315, 2.474, 23.838], [-9.017, -2.119, 23.892], [-3.538, -9.829, 23.842], [-2.448, -2.907, 25.763], [-5.007, -4.953, 25.796], [-3.206, -7.536, 25.763], [-5.75, -9.626, 25.738], [-4.283, -0.329, 25.776], [-6.823, -2.37, 25.812], [-7.582, -7.03, 25.739], [-6.103, 2.25, 25.735], [-8.65, 0.203, 25.788], [-9.401, -4.445, 25.758], [-7.924, 4.828, 25.731], [-2.064, -0.57, 27.813], [-4.585, -2.633, 27.826], [-2.81, -5.214, 27.846], [-5.431, -7.33, 27.775], [-3.924, 2.008, 27.808], [-6.433, -0.016, 27.845], [-7.239, -4.723, 27.797], [-9.768, -6.801, 27.8], [-8.25, 2.557, 27.806], [-9.086, -2.115, 27.785], [-3.575, -9.914, 27.784]]}, "structure_relaxed_in_r2scan": {"lattice_angstrom": [[-8.027, 5.676, 0.0], [-4.013, -11.351, 0.0], [-1.406, 8.091, 45.863]], "species": ["Au", "Au", "Au", "Au", "Au", "Au", "Au", "Au", "Au", "Au", "Au", "Hf", "Hf", "Hf", "Hf", "Hf", "Hf", "Hf", "Hf", "Hf", "Hf", "Hf", "Ge", "Ge", "Ge", "Ge", "Ge", "Ge", "Ge", "Ge", "Ge", "Ge", "Hf", "Hf", "Ge", "Ge", "Ge", "Ge", "Ge", "Ge", "Ge", "Ge", "Ge", "Ge", "Ge", "Ge", "Ge", "Ge", "Ge", "Ge", "Ge", "Ge", "Ge", "Ge", "Ge", "Ge", "Ge", "Ge", "Ge", "Ge", "Ge", "Ge", "Ge", "Ge", "Ge", "Ge", "Ge", "Ge", "Ge", "Ge", "Ge", "Ge", "Ge", "Ge", "Ge", "Ge", "Ge", "Ge", "Ge", "Ge", "Ge", "Ge", "Ge", "Ge", "Ge", "Ge", "Ge", "Ge", "Ge", "Ge", "Ge", "Ge", "Ge", "Ge", "Ge", "Ge", "Ge", "Ge", "Ge", "Ge", "Ge", "Ge", "Ge", "Ge", "Ge", "Ge", "Ge", "Ge", "Ge", "Ge", "Ge", "Ge", "Ge", "Ge", "Ge", "Ge", "Ge", "Ge", "Ge", "Ge", "Ge", "Ge", "Ge", "Ge", "Ge", "Ge", "Ge", "Ge", "Ge", "Ge", "Ge", "Ge", "Ge", "Ge", "Ge", "Ge", "Ge", "Ge", "Ge", "Ge", "Ge", "Ge", "Ge", "Ge", "Ge", "Ge", "Ge", "Ge", "Ge", "Ge", "Ge", "Ge", "Ge", "Ge", "Hf", "Ge", "Ge", "Ge", "Ge", "Ge", "Ge", "Ge", "Ge", "Ge", "Ge", "Hf", "Hf", "Hf", "Hf", "Hf", "Hf", "Hf", "Hf", "Hf", "Hf", "Hf", "Au", "Au", "Au", "Au", "Au", "Au", "Au", "Au", "Au", "Au", "Au", "Hf", "Hf", "Hf", "Hf", "Hf", "Hf", "Hf", "Hf", "Hf", "Hf", "Hf", "Hf", "Hf", "Hf", "Hf", "Hf", "Hf", "Hf", "Hf", "Hf", "Hf", "Hf", "Au", "Au", "Au", "Au", "Au", "Au", "Au", "Au", "Au", "Au", "Au", "Hf", "Hf", "Hf", "Hf", "Hf", "Hf", "Hf", "Hf", "Hf", "Hf", "Hf", "Hf", "Hf", "Hf", "Hf", "Hf", "Hf", "Hf", "Hf", "Hf", "Hf", "Hf"], "cartesian_positions_angstrom": [[-5.496, -10.514, -16.304], [-5.935, 1.294, -16.189], [-4.016, -1.28, -16.18], [-8.926, -5.209, -16.041], [-7.696, 3.874, -16.219], [-8.323, -0.687, -16.092], [-2.169, -3.809, -16.127], [-7.159, -7.659, -16.02], [-10.786, -2.584, -16.019], [-4.675, -5.778, -16.032], [-6.488, -3.29, -16.008], [-3.636, 1.138, -14.48], [-11.414, -5.018, -14.48], [-1.813, -1.45, -14.292], [-5.59, 3.716, -14.304], [-6.067, -0.9, -14.15], [-7.982, 1.659, -14.174], [-4.974, -8.058, -14.124], [-8.618, -2.937, -14.078], [-2.35, -6.07, -14.08], [-4.241, -3.474, -14.089], [-6.829, -5.542, -13.987], [-9.255, -5.352, -12.932], [-4.51, -5.813, -12.513], [-5.772, 1.521, -12.55], [-7.406, -8.273, -12.647], [-2.003, -3.54, -12.42], [-3.785, -0.886, -12.458], [-6.372, -3.117, -12.344], [-8.223, -0.731, -12.366], [-7.772, 4.277, -12.45], [-10.97, -3.148, -12.338], [-1.505, 0.936, -12.26], [-5.98, -7.264, -10.688], [-8.087, -5.632, -10.313], [-5.943, 1.304, -10.082], [-4.044, -5.439, -10.0], [-10.175, -4.202, -10.132], [-6.149, -4.052, -10.033], [-1.935, -4.183, -10.036], [-8.021, -0.03, -10.019], [-7.97, 5.481, -10.094], [-3.947, -0.131, -10.032], [-2.01, 1.4, -9.748], [-8.093, -6.979, -8.122], [-3.991, -7.049, -8.07], [-5.981, 2.802, -8.096], [-8.068, -1.418, -8.015], [-10.052, -2.861, -8.055], [-8.006, 4.206, -8.018], [-1.996, -2.842, -8.001], [-3.999, -1.469, -7.997], [-6.06, -2.792, -7.968], [-6.062, -8.395, -7.897], [-6.02, -4.257, -6.02], [-6.02, 1.419, -6.02], [-2.007, -4.257, -6.02], [-2.007, 1.419, -6.02], [-10.033, -4.257, -6.02], [-4.013, 0.0, -6.02], [-8.027, -5.676, -6.02], [0.0, 0.0, -6.02], [-4.013, -5.676, -6.02], [-8.027, 0.0, -6.02], [-4.013, -1.419, -4.013], [-8.027, -7.095, -4.013], [-8.027, 4.257, -4.013], [-4.013, -7.095, -4.013], [-8.027, -1.419, -4.013], [-6.02, -8.514, -4.013], [-6.02, -2.838, -4.013], [-10.033, -2.838, -4.013], [-2.007, -2.838, -4.013], [-6.02, 2.838, -4.013], [-2.007, 1.419, -2.007], [-6.02, -4.257, -2.007], [-10.033, -4.257, -2.007], [-2.007, -4.257, -2.007], [-6.02, 1.419, -2.007], [-4.013, -5.676, -2.007], [-4.013, 0.0, -2.007], [-8.027, 0.0, -2.007], [0.0, 0.0, -2.007], [-8.027, -5.676, -2.007], [-4.013, -7.095, 0.0], [-4.013, -1.419, 0.0], [-8.027, -1.419, 0.0], [-8.027, 4.257, 0.0], [-8.027, -7.095, 0.0], [-2.007, -2.838, 0.0], [-6.02, -8.514, 0.0], [-6.02, 2.838, 0.0], [-10.033, -2.838, 0.0], [-6.02, -2.838, 0.0], [-2.007, -4.257, 2.007], [-2.007, 1.419, 2.007], [-6.02, 1.419, 2.007], [-10.033, -4.257, 2.007], [-6.02, -4.257, 2.007], [0.0, 0.0, 2.007], [-4.013, -5.676, 2.007], [-8.027, -5.676, 2.007], [-8.027, 0.0, 2.007], [-4.013, 0.0, 2.007], [-8.027, 4.257, 4.013], [-4.013, -7.095, 4.013], [-8.027, -7.095, 4.013], [-8.027, -1.419, 4.013], [-4.013, -1.419, 4.013], [-10.033, -2.838, 4.013], [-2.007, -2.838, 4.013], [-6.02, -2.838, 4.013], [-6.02, 2.838, 4.013], [-6.02, -8.514, 4.013], [-10.033, -4.257, 6.02], [-2.007, -4.257, 6.02], [-6.02, -4.257, 6.02], [-6.02, 1.419, 6.02], [-2.007, 1.419, 6.02], [-8.027, 0.0, 6.02], [0.0, 0.0, 6.02], [-4.013, 0.0, 6.02], [-8.027, -5.676, 6.02], [-4.013, -5.676, 6.02], [-8.025, 4.243, 8.006], [-4.021, -1.429, 8.016], [-6.022, 2.85, 8.007], [-6.013, -8.506, 8.017], [-8.02, -7.09, 8.038], [-8.034, -1.418, 8.029], [-2.015, -2.844, 8.04], [-4.011, -7.093, 8.033], [-10.026, -2.84, 8.03], [-6.023, -2.842, 8.035], [-4.042, 0.052, 9.964], [-1.979, 1.364, 9.964], [-7.991, 5.682, 9.977], [-6.056, 1.41, 9.976], [-8.059, 0.002, 10.038], [-10.002, -4.261, 10.04], [-8.001, -5.688, 10.07], [-2.035, -4.249, 10.07], [-4.006, -5.693, 10.069], [-6.03, -4.244, 10.07], [-8.02, 4.264, 11.951], [-6.027, 2.827, 11.95], [-4.109, -1.279, 11.979], [-7.936, -7.238, 11.987], [-2.098, -2.696, 11.984], [-5.926, -8.656, 11.979], [-8.079, -1.324, 12.117], [-9.984, -2.935, 12.119], [-4.054, -7.053, 12.175], [-5.982, -2.879, 12.173], [-5.013, -4.969, 14.17], [-8.506, 0.044, 14.289], [-9.549, -4.302, 14.292], [-7.53, -6.671, 14.354], [-4.198, -0.354, 14.3], [-5.838, -9.584, 14.302], [-2.504, -3.261, 14.35], [-7.988, 4.952, 14.302], [-6.07, 2.134, 14.3], [-6.654, -2.601, 14.693], [-3.376, -7.336, 14.696], [-9.83, -6.794, 16.03], [-8.233, 2.539, 16.033], [-2.067, -0.59, 16.062], [-3.958, 2.01, 16.059], [-6.372, -0.107, 16.098], [-3.661, -9.829, 16.097], [-9.026, -2.129, 16.172], [-4.458, -2.629, 16.242], [-5.574, -7.307, 16.243], [-7.397, -4.672, 16.254], [-2.626, -5.261, 16.248], [-5.01, -4.97, 17.841], [-4.246, -0.289, 18.066], [-5.793, -9.643, 18.068], [-7.94, 4.827, 18.028], [-6.104, 2.273, 18.027], [-8.49, 0.273, 18.047], [-9.571, -4.533, 18.042], [-3.284, -7.64, 18.055], [-6.744, -2.291, 18.062], [-7.716, -7.105, 18.091], [-2.326, -2.835, 18.101], [-2.833, -5.225, 19.841], [-5.411, -7.276, 19.892], [-3.602, -9.884, 19.953], [-2.082, -0.574, 19.958], [-4.622, -2.661, 19.898], [-7.201, -4.713, 19.834], [-3.941, 1.997, 19.965], [-6.431, -0.05, 19.955], [-9.031, -2.13, 19.827], [-9.805, -6.774, 19.978], [-8.254, 2.521, 19.97], [-2.465, -2.941, 21.978], [-5.021, -4.969, 21.957], [-3.182, -7.523, 21.949], [-5.756, -9.577, 22.011], [-4.278, -0.353, 22.008], [-6.854, -2.417, 21.945], [-7.558, -6.989, 21.981], [-6.112, 2.249, 22.046], [-8.684, 0.158, 21.954], [-9.367, -4.418, 21.959], [-7.95, 4.85, 22.044], [-2.127, -0.619, 23.905], [-4.672, -2.679, 23.874], [-2.823, -5.242, 23.907], [-5.355, -7.236, 23.911], [-3.928, 1.984, 23.887], [-6.503, -0.132, 23.847], [-7.179, -4.656, 23.955], [-9.738, -6.728, 23.865], [-8.333, 2.454, 23.889], [-9.01, -2.117, 23.931], [-3.526, -9.803, 23.861], [-2.46, -2.912, 25.815], [-4.994, -4.944, 25.844], [-3.196, -7.531, 25.809], [-5.748, -9.624, 25.76], [-4.299, -0.34, 25.819], [-6.813, -2.366, 25.869], [-7.583, -7.034, 25.757], [-6.115, 2.23, 25.787], [-8.646, 0.191, 25.836], [-9.406, -4.436, 25.785], [-7.93, 4.824, 25.76], [-2.064, -0.563, 27.872], [-4.577, -2.618, 27.936], [-2.792, -5.215, 27.932], [-5.421, -7.323, 27.817], [-3.912, 1.995, 27.853], [-6.448, -0.036, 27.954], [-7.248, -4.738, 27.84], [-9.769, -6.796, 27.836], [-8.266, 2.551, 27.879], [-9.082, -2.112, 27.881], [-3.58, -9.91, 27.835]]}}, {"contact_face": "(001)", "contact_strains_percent": [1.5, -4.3], "area_angstrom2": 91.1, "formula": "Au27Ge113Hf57", "electron_barrier_eV": 0.45, "hole_barrier_eV": 0.21, "interface_energy_J_per_m2": 0.43, "rough_electron_barriers_at_the_semiconductors_upper_and_lower_faces_from_the_field_in_its_middle_eV": [0.5, 0.39], "k_mesh": [4, 2, 1], "largest_force_eV_per_angstrom": 0.045, "relaxation_settled": true, "thickest_mixed_layer_angstrom": 1.5, "contact_atoms": 84, "contact_atoms_over_3.6_angstrom_from_the_semiconductors": 61, "structure_from_the_learned_potential": {"lattice_angstrom": [[4.013, 5.676, 0.0], [-12.04, 5.676, 0.0], [5.001, -1.305, 46.278]], "species": ["Au", "Au", "Au", "Au", "Au", "Au", "Au", "Au", "Au", "Hf", "Hf", "Hf", "Hf", "Hf", "Hf", "Hf", "Hf", "Hf", "Ge", "Ge", "Ge", "Ge", "Ge", "Ge", "Hf", "Hf", "Ge", "Ge", "Ge", "Ge", "Ge", "Ge", "Ge", "Ge", "Ge", "Ge", "Ge", "Ge", "Ge", "Ge", "Ge", "Ge", "Ge", "Ge", "Ge", "Ge", "Ge", "Ge", "Ge", "Ge", "Ge", "Ge", "Ge", "Ge", "Ge", "Ge", "Ge", "Ge", "Ge", "Ge", "Ge", "Ge", "Ge", "Ge", "Ge", "Ge", "Ge", "Ge", "Ge", "Ge", "Ge", "Ge", "Ge", "Ge", "Ge", "Ge", "Ge", "Ge", "Ge", "Ge", "Ge", "Ge", "Ge", "Ge", "Ge", "Ge", "Ge", "Ge", "Ge", "Ge", "Ge", "Ge", "Ge", "Ge", "Ge", "Ge", "Ge", "Ge", "Ge", "Ge", "Ge", "Ge", "Ge", "Ge", "Ge", "Ge", "Ge", "Ge", "Ge", "Ge", "Ge", "Ge", "Ge", "Ge", "Ge", "Ge", "Ge", "Ge", "Ge", "Ge", "Ge", "Ge", "Ge", "Ge", "Ge", "Ge", "Hf", "Ge", "Ge", "Ge", "Ge", "Ge", "Ge", "Hf", "Ge", "Hf", "Hf", "Hf", "Hf", "Hf", "Hf", "Hf", "Hf", "Au", "Au", "Au", "Au", "Au", "Au", "Au", "Au", "Au", "Hf", "Hf", "Hf", "Hf", "Hf", "Hf", "Hf", "Hf", "Hf", "Hf", "Hf", "Hf", "Hf", "Hf", "Hf", "Hf", "Hf", "Hf", "Au", "Au", "Au", "Au", "Au", "Au", "Au", "Au", "Au", "Hf", "Hf", "Hf", "Hf", "Hf", "Hf", "Hf", "Hf", "Hf", "Hf", "Hf", "Hf", "Hf", "Hf", "Hf", "Hf", "Hf", "Hf"], "cartesian_positions_angstrom": [[-3.771, 1.894, -18.414], [-0.522, 1.267, -18.339], [-0.241, 4.541, -18.328], [-3.319, 5.124, -18.347], [-2.891, 8.108, -18.312], [-6.472, 5.771, -18.275], [-9.522, 6.336, -18.218], [-6.04, 8.786, -18.128], [-8.898, 9.518, -17.958], [-5.012, 3.716, -16.533], [1.609, 5.875, -16.503], [1.048, 2.749, -16.389], [-8.085, 4.2, -16.359], [-1.964, 3.248, -16.346], [-1.587, 6.299, -16.307], [-7.089, 10.923, -16.131], [-4.699, 6.863, -16.178], [-7.941, 7.402, -16.117], [-0.027, 4.722, -14.635], [-3.37, 4.841, -14.618], [-0.835, 1.351, -14.622], [-2.565, 8.17, -14.59], [-6.167, 8.704, -14.546], [-6.187, 5.343, -14.48], [2.868, 4.14, -14.304], [-3.7, 1.939, -14.244], [-10.221, 7.28, -14.08], [-8.778, 5.384, -14.05], [-3.825, 4.218, -12.229], [-1.849, 2.525, -12.219], [-6.038, 2.98, -12.184], [-0.034, 4.225, -12.154], [-6.086, 8.623, -12.021], [-8.003, 10.142, -11.953], [-8.113, 4.344, -11.893], [-10.046, 8.518, -11.903], [-2.011, 7.134, -10.177], [-3.97, 5.639, -10.162], [-0.022, 5.684, -10.136], [-5.99, 7.066, -10.126], [-2.008, 1.412, -10.029], [-8.021, 5.739, -9.936], [-10.061, 7.082, -9.927], [3.979, 5.684, -9.888], [-1.996, 8.483, -8.079], [-5.98, 8.466, -8.069], [-0.03, 4.291, -8.072], [-4.018, 4.273, -8.073], [-2.026, 2.845, -8.036], [-8.008, 4.24, -8.006], [1.988, 2.88, -7.99], [-7.996, 9.886, -7.971], [-6.02, 7.095, -6.02], [-2.007, 7.095, -6.02], [-10.033, 7.095, -6.02], [-2.007, 1.419, -6.02], [-8.027, 5.676, -6.02], [-4.013, 5.676, -6.02], [0.0, 0.0, -6.02], [0.0, 5.676, -6.02], [-8.027, 4.257, -4.013], [-4.013, 4.257, -4.013], [-8.027, 9.932, -4.013], [0.0, 4.257, -4.013], [-6.02, 8.514, -4.013], [-6.02, 2.838, -4.013], [2.007, 2.838, -4.013], [-2.007, 2.838, -4.013], [-6.02, 7.095, -2.007], [-2.007, 7.095, -2.007], [-10.033, 7.095, -2.007], [-2.007, 1.419, -2.007], [-8.027, 5.676, -2.007], [-4.013, 5.676, -2.007], [0.0, 0.0, -2.007], [0.0, 5.676, -2.007], [-8.027, 4.257, 0.0], [-4.013, 4.257, 0.0], [-8.027, 9.932, 0.0], [0.0, 4.257, 0.0], [-6.02, 8.514, 0.0], [-6.02, 2.838, 0.0], [2.007, 2.838, 0.0], [-2.007, 2.838, 0.0], [-6.02, 7.095, 2.007], [-2.007, 7.095, 2.007], [-10.033, 7.095, 2.007], [-2.007, 1.419, 2.007], [-8.027, 5.676, 2.007], [-4.013, 5.676, 2.007], [0.0, 0.0, 2.007], [0.0, 5.676, 2.007], [-8.027, 4.257, 4.013], [-4.013, 4.257, 4.013], [-8.027, 9.932, 4.013], [0.0, 4.257, 4.013], [-6.02, 8.514, 4.013], [-6.02, 2.838, 4.013], [2.007, 2.838, 4.013], [-2.007, 2.838, 4.013], [-6.02, 7.095, 6.02], [-2.007, 7.095, 6.02], [-10.033, 7.095, 6.02], [-2.007, 1.419, 6.02], [-8.027, 5.676, 6.02], [-4.013, 5.676, 6.02], [0.0, 0.0, 6.02], [0.0, 5.676, 6.02], [0.004, 4.193, 7.941], [-6.026, 8.584, 7.982], [-10.037, 8.455, 8.007], [-2.015, 2.854, 8.048], [-7.976, 4.256, 8.057], [-8.067, 9.925, 8.054], [-4.027, 4.283, 8.082], [-1.988, 8.478, 8.086], [0.1, 5.647, 9.86], [-10.132, 6.833, 9.863], [-1.921, 1.381, 10.005], [-6.1, 7.335, 10.072], [-7.963, 5.68, 10.098], [-1.94, 7.06, 10.156], [-4.125, 5.703, 10.157], [-8.124, 11.083, 10.229], [-10.004, 8.164, 11.847], [0.562, 4.401, 11.904], [-4.072, 8.07, 12.102], [-1.859, 4.414, 12.359], [-6.772, 8.468, 12.368], [-2.014, 1.703, 12.463], [-4.613, 5.116, 12.491], [-7.612, 5.273, 12.531], [-1.31, 7.59, 12.564], [3.185, 4.718, 12.938], [-10.851, 6.29, 13.363], [0.3, 5.899, 14.164], [-8.664, 7.488, 14.176], [-0.098, 2.79, 14.183], [-3.376, 3.213, 14.253], [-6.389, 3.671, 14.306], [-5.494, 9.886, 14.269], [-5.765, 6.775, 14.306], [-2.798, 6.254, 14.384], [2.066, 4.024, 15.596], [-1.836, 1.341, 16.126], [-10.835, 6.385, 16.081], [-7.687, 5.582, 16.183], [-1.409, 4.415, 16.238], [-1.019, 7.559, 16.299], [-4.572, 4.97, 16.308], [-7.181, 8.753, 16.273], [-4.137, 8.196, 16.331], [-0.022, 2.535, 18.04], [3.479, 5.038, 18.012], [-9.068, 7.562, 18.04], [-3.173, 3.113, 18.099], [0.418, 5.636, 18.037], [-6.349, 3.764, 18.175], [-2.778, 6.281, 18.142], [-5.464, 10.12, 18.114], [-5.931, 6.907, 18.124], [-1.381, 4.38, 20.138], [-1.841, 1.234, 20.13], [1.722, 3.782, 20.14], [-4.538, 5.017, 20.177], [-0.954, 7.517, 20.154], [-7.709, 5.685, 20.18], [-4.134, 8.182, 20.178], [-10.82, 6.305, 20.177], [-7.255, 8.835, 20.146], [-2.755, 6.281, 22.069], [-3.201, 3.139, 22.05], [0.366, 5.652, 22.093], [-5.895, 6.917, 22.074], [-6.334, 3.776, 22.045], [-9.006, 7.56, 22.097], [-5.45, 10.083, 22.102], [-0.093, 2.513, 22.093], [3.484, 5.03, 22.154], [-1.465, 4.406, 24.022], [-1.892, 1.265, 24.01], [1.669, 3.756, 24.021], [-4.552, 5.031, 24.04], [-0.985, 7.569, 24.005], [-7.632, 5.66, 24.053], [-4.082, 8.182, 23.997], [-10.764, 6.295, 24.032], [-7.204, 8.791, 24.031], [-2.77, 6.321, 26.108], [-3.246, 3.126, 26.132], [0.316, 5.669, 26.068], [-5.806, 6.958, 26.138], [-6.322, 3.733, 26.126], [-8.992, 7.546, 26.105], [-5.392, 10.039, 26.083], [-0.133, 2.518, 26.079], [3.467, 5.03, 26.015]]}, "structure_relaxed_in_r2scan": {"lattice_angstrom": [[4.013, 5.676, 0.0], [-12.04, 5.676, 0.0], [5.051, -1.262, 46.278]], "species": ["Au", "Au", "Au", "Au", "Au", "Au", "Au", "Au", "Au", "Hf", "Hf", "Hf", "Hf", "Hf", "Hf", "Hf", "Hf", "Hf", "Ge", "Ge", "Ge", "Ge", "Ge", "Ge", "Hf", "Hf", "Ge", "Ge", "Ge", "Ge", "Ge", "Ge", "Ge", "Ge", "Ge", "Ge", "Ge", "Ge", "Ge", "Ge", "Ge", "Ge", "Ge", "Ge", "Ge", "Ge", "Ge", "Ge", "Ge", "Ge", "Ge", "Ge", "Ge", "Ge", "Ge", "Ge", "Ge", "Ge", "Ge", "Ge", "Ge", "Ge", "Ge", "Ge", "Ge", "Ge", "Ge", "Ge", "Ge", "Ge", "Ge", "Ge", "Ge", "Ge", "Ge", "Ge", "Ge", "Ge", "Ge", "Ge", "Ge", "Ge", "Ge", "Ge", "Ge", "Ge", "Ge", "Ge", "Ge", "Ge", "Ge", "Ge", "Ge", "Ge", "Ge", "Ge", "Ge", "Ge", "Ge", "Ge", "Ge", "Ge", "Ge", "Ge", "Ge", "Ge", "Ge", "Ge", "Ge", "Ge", "Ge", "Ge", "Ge", "Ge", "Ge", "Ge", "Ge", "Ge", "Ge", "Ge", "Ge", "Ge", "Ge", "Ge", "Ge", "Ge", "Hf", "Ge", "Ge", "Ge", "Ge", "Ge", "Ge", "Hf", "Ge", "Hf", "Hf", "Hf", "Hf", "Hf", "Hf", "Hf", "Hf", "Au", "Au", "Au", "Au", "Au", "Au", "Au", "Au", "Au", "Hf", "Hf", "Hf", "Hf", "Hf", "Hf", "Hf", "Hf", "Hf", "Hf", "Hf", "Hf", "Hf", "Hf", "Hf", "Hf", "Hf", "Hf", "Au", "Au", "Au", "Au", "Au", "Au", "Au", "Au", "Au", "Hf", "Hf", "Hf", "Hf", "Hf", "Hf", "Hf", "Hf", "Hf", "Hf", "Hf", "Hf", "Hf", "Hf", "Hf", "Hf", "Hf", "Hf"], "cartesian_positions_angstrom": [[-3.835, 1.878, -18.434], [-0.548, 1.26, -18.295], [-0.258, 4.515, -18.343], [-3.348, 5.094, -18.309], [-2.914, 8.091, -18.31], [-6.487, 5.73, -18.232], [-9.548, 6.356, -18.261], [-6.04, 8.715, -18.066], [-8.867, 9.547, -17.772], [-5.018, 3.673, -16.503], [1.566, 5.898, -16.507], [1.003, 2.765, -16.328], [-8.1, 4.134, -16.315], [-1.982, 3.244, -16.345], [-1.582, 6.254, -16.309], [-7.006, 10.982, -16.065], [-4.65, 6.833, -16.183], [-7.993, 7.3, -16.123], [-0.017, 4.731, -14.611], [-3.368, 4.827, -14.56], [-0.893, 1.342, -14.584], [-2.591, 8.1, -14.566], [-6.24, 8.623, -14.539], [-6.198, 5.367, -14.501], [2.867, 4.142, -14.269], [-3.734, 1.929, -14.138], [-10.149, 7.292, -14.062], [-8.762, 5.338, -14.017], [-3.888, 4.24, -12.184], [-1.877, 2.599, -12.151], [-6.074, 2.947, -12.163], [-0.021, 4.249, -12.117], [-6.103, 8.571, -12.03], [-8.015, 10.096, -11.913], [-8.146, 4.315, -11.86], [-10.05, 8.517, -11.864], [-2.01, 7.134, -10.149], [-3.971, 5.643, -10.114], [-0.01, 5.702, -10.101], [-6.002, 7.058, -10.106], [-1.997, 1.418, -10.009], [-8.024, 5.721, -9.923], [-10.049, 7.08, -9.912], [3.989, 5.684, -9.884], [-2.003, 8.49, -8.066], [-5.991, 8.471, -8.061], [-0.024, 4.291, -8.058], [-4.018, 4.266, -8.055], [-2.022, 2.847, -8.024], [-8.015, 4.239, -7.995], [1.988, 2.878, -7.981], [-8.002, 9.892, -7.969], [-6.02, 7.095, -6.02], [-2.007, 7.095, -6.02], [-10.033, 7.095, -6.02], [-2.007, 1.419, -6.02], [-8.027, 5.676, -6.02], [-4.013, 5.676, -6.02], [0.0, 0.0, -6.02], [0.0, 5.676, -6.02], [-8.027, 4.257, -4.013], [-4.013, 4.257, -4.013], [-8.027, 9.932, -4.013], [0.0, 4.257, -4.013], [-6.02, 8.514, -4.013], [-6.02, 2.838, -4.013], [2.007, 2.838, -4.013], [-2.007, 2.838, -4.013], [-6.02, 7.095, -2.007], [-2.007, 7.095, -2.007], [-10.033, 7.095, -2.007], [-2.007, 1.419, -2.007], [-8.027, 5.676, -2.007], [-4.013, 5.676, -2.007], [0.0, 0.0, -2.007], [0.0, 5.676, -2.007], [-8.027, 4.257, 0.0], [-4.013, 4.257, 0.0], [-8.027, 9.932, 0.0], [0.0, 4.257, 0.0], [-6.02, 8.514, 0.0], [-6.02, 2.838, 0.0], [2.007, 2.838, 0.0], [-2.007, 2.838, 0.0], [-6.02, 7.095, 2.007], [-2.007, 7.095, 2.007], [-10.033, 7.095, 2.007], [-2.007, 1.419, 2.007], [-8.027, 5.676, 2.007], [-4.013, 5.676, 2.007], [0.0, 0.0, 2.007], [0.0, 5.676, 2.007], [-8.027, 4.257, 4.013], [-4.013, 4.257, 4.013], [-8.027, 9.932, 4.013], [0.0, 4.257, 4.013], [-6.02, 8.514, 4.013], [-6.02, 2.838, 4.013], [2.007, 2.838, 4.013], [-2.007, 2.838, 4.013], [-6.02, 7.095, 6.02], [-2.007, 7.095, 6.02], [-10.033, 7.095, 6.02], [-2.007, 1.419, 6.02], [-8.027, 5.676, 6.02], [-4.013, 5.676, 6.02], [0.0, 0.0, 6.02], [0.0, 5.676, 6.02], [0.012, 4.178, 7.923], [-6.035, 8.593, 7.964], [-10.029, 8.443, 8.012], [-2.017, 2.858, 8.043], [-7.985, 4.257, 8.04], [-8.075, 9.934, 8.051], [-4.023, 4.292, 8.062], [-1.99, 8.493, 8.068], [0.102, 5.66, 9.807], [-10.145, 6.835, 9.873], [-1.904, 1.378, 9.986], [-6.084, 7.328, 10.027], [-7.956, 5.69, 10.06], [-1.921, 7.073, 10.116], [-4.107, 5.725, 10.124], [-8.117, 11.052, 10.244], [-10.098, 8.131, 11.885], [0.551, 4.447, 11.871], [-4.006, 8.115, 11.996], [-1.828, 4.538, 12.514], [-6.713, 8.528, 12.282], [-2.096, 1.629, 12.439], [-4.552, 5.134, 12.496], [-7.645, 5.303, 12.516], [-1.235, 7.619, 12.545], [3.186, 4.642, 12.976], [-10.906, 6.252, 13.464], [0.329, 5.86, 14.251], [-8.634, 7.462, 14.137], [-0.074, 2.818, 14.176], [-3.33, 3.218, 14.31], [-6.337, 3.729, 14.306], [-5.448, 9.879, 14.274], [-5.721, 6.804, 14.305], [-2.792, 6.336, 14.434], [2.103, 4.01, 15.574], [-1.82, 1.352, 16.144], [-10.772, 6.431, 16.157], [-7.645, 5.592, 16.189], [-1.388, 4.406, 16.276], [-1.0, 7.61, 16.315], [-4.544, 5.003, 16.322], [-7.175, 8.783, 16.242], [-4.083, 8.22, 16.391], [-0.011, 2.551, 18.039], [3.485, 5.06, 17.99], [-9.016, 7.602, 18.062], [-3.156, 3.132, 18.119], [0.441, 5.653, 18.037], [-6.315, 3.801, 18.184], [-2.744, 6.295, 18.129], [-5.437, 10.132, 18.096], [-5.908, 6.936, 18.128], [-1.356, 4.407, 20.167], [-1.818, 1.254, 20.162], [1.738, 3.802, 20.155], [-4.506, 5.049, 20.207], [-0.937, 7.534, 20.19], [-7.69, 5.708, 20.205], [-4.105, 8.21, 20.184], [-10.792, 6.324, 20.194], [-7.227, 8.866, 20.183], [-2.746, 6.306, 22.118], [-3.184, 3.16, 22.066], [0.38, 5.683, 22.153], [-5.874, 6.945, 22.064], [-6.304, 3.794, 22.033], [-8.974, 7.567, 22.146], [-5.416, 10.107, 22.14], [-0.071, 2.527, 22.129], [3.509, 5.053, 22.185], [-1.458, 4.426, 24.047], [-1.871, 1.29, 24.03], [1.695, 3.775, 24.012], [-4.544, 5.051, 24.077], [-0.966, 7.605, 24.038], [-7.594, 5.677, 24.085], [-4.056, 8.203, 24.042], [-10.738, 6.302, 24.063], [-7.17, 8.809, 24.048], [-2.735, 6.346, 26.164], [-3.213, 3.142, 26.186], [0.329, 5.683, 26.104], [-5.79, 6.988, 26.2], [-6.313, 3.74, 26.218], [-8.97, 7.578, 26.132], [-5.359, 10.07, 26.145], [-0.099, 2.544, 26.114], [3.472, 5.044, 26.046]]}}, {"contact_face": "(001)", "contact_strains_percent": [1.5, -4.3], "area_angstrom2": 91.1, "formula": "Au27Ge105Hf56", "electron_barrier_eV": 0.43, "hole_barrier_eV": 0.22, "interface_energy_J_per_m2": 0.43, "rough_electron_barriers_at_the_semiconductors_upper_and_lower_faces_from_the_field_in_its_middle_eV": [0.24, 0.63], "k_mesh": [4, 4, 1], "largest_force_eV_per_angstrom": 0.098, "relaxation_settled": true, "thickest_mixed_layer_angstrom": 2.2, "contact_atoms": 83, "contact_atoms_over_3.6_angstrom_from_the_semiconductors": 56, "structure_from_the_learned_potential": {"lattice_angstrom": [[8.027, 5.676, 0.0], [-8.027, 5.676, 0.0], [-0.88, -1.563, 44.111]], "species": ["Au", "Au", "Au", "Au", "Au", "Au", "Au", "Au", "Au", "Ge", "Hf", "Hf", "Hf", "Hf", "Hf", "Hf", "Hf", "Hf", "Ge", "Ge", "Ge", "Ge", "Ge", "Ge", "Ge", "Ge", "Hf", "Ge", "Ge", "Ge", "Ge", "Ge", "Ge", "Ge", "Ge", "Ge", "Ge", "Ge", "Ge", "Ge", "Ge", "Ge", "Ge", "Ge", "Ge", "Ge", "Ge", "Ge", "Ge", "Ge", "Ge", "Ge", "Ge", "Ge", "Ge", "Ge", "Ge", "Ge", "Ge", "Ge", "Ge", "Ge", "Ge", "Ge", "Ge", "Ge", "Ge", "Ge", "Ge", "Ge", "Ge", "Ge", "Ge", "Ge", "Ge", "Ge", "Ge", "Ge", "Ge", "Ge", "Ge", "Ge", "Ge", "Ge", "Ge", "Ge", "Ge", "Ge", "Ge", "Ge", "Ge", "Ge", "Ge", "Ge", "Ge", "Ge", "Ge", "Ge", "Ge", "Ge", "Ge", "Ge", "Ge", "Ge", "Ge", "Ge", "Ge", "Ge", "Ge", "Ge", "Ge", "Ge", "Ge", "Ge", "Ge", "Hf", "Hf", "Ge", "Ge", "Ge", "Ge", "Ge", "Ge", "Ge", "Ge", "Hf", "Hf", "Hf", "Hf", "Hf", "Hf", "Hf", "Hf", "Hf", "Au", "Au", "Au", "Au", "Au", "Au", "Au", "Au", "Au", "Hf", "Hf", "Hf", "Hf", "Hf", "Hf", "Hf", "Hf", "Hf", "Hf", "Hf", "Hf", "Hf", "Hf", "Hf", "Hf", "Hf", "Hf", "Au", "Au", "Au", "Au", "Au", "Au", "Au", "Au", "Au", "Hf", "Hf", "Hf", "Hf", "Hf", "Hf", "Hf", "Hf", "Hf", "Hf", "Hf", "Hf", "Hf", "Hf", "Hf", "Hf", "Hf", "Hf"], "cartesian_positions_angstrom": [[1.705, 7.32, -16.226], [-0.132, 4.759, -16.202], [-2.989, 6.792, -16.18], [-1.258, 9.353, -16.145], [-7.335, 6.1, -16.041], [2.388, 3.011, -16.026], [-2.075, 2.412, -16.042], [4.091, 5.548, -16.022], [-4.627, 4.219, -16.005], [-0.683, 7.173, -14.384], [0.999, 9.367, -14.326], [-3.463, 8.942, -14.244], [6.331, 5.857, -14.201], [0.234, 2.634, -14.158], [-2.211, 4.773, -14.162], [-5.091, 6.314, -14.083], [1.788, 5.433, -14.038], [3.819, 7.788, -14.023], [-7.458, 5.852, -12.765], [-2.631, 6.974, -12.652], [4.221, 5.264, -12.433], [-1.946, 2.438, -12.316], [2.329, 2.819, -12.293], [-4.368, 4.223, -12.218], [1.69, 7.967, -12.18], [0.001, 4.438, -12.145], [-1.156, 9.327, -12.129], [7.952, 5.621, -10.182], [-1.933, 7.127, -10.168], [2.011, 1.465, -10.13], [-4.036, 5.625, -10.109], [4.079, 5.75, -10.03], [-1.966, 1.522, -10.007], [1.972, 7.014, -9.97], [-0.024, 5.577, -9.963], [-1.998, 8.504, -8.063], [0.008, 9.961, -8.063], [4.022, 4.254, -8.06], [2.024, 2.81, -8.051], [1.993, 8.521, -8.027], [-4.034, 4.274, -8.039], [-2.023, 2.873, -7.989], [0.007, 4.199, -7.965], [2.007, 7.095, -6.02], [-2.007, 7.095, -6.02], [6.02, 7.095, -6.02], [-6.02, 7.095, -6.02], [-4.013, 5.676, -6.02], [0.0, 0.0, -6.02], [0.0, 5.676, -6.02], [4.013, 5.676, -6.02], [-4.013, 4.257, -4.013], [0.0, 9.932, -4.013], [0.0, 4.257, -4.013], [4.013, 4.257, -4.013], [-2.007, 8.514, -4.013], [2.007, 2.838, -4.013], [2.007, 8.514, -4.013], [-2.007, 2.838, -4.013], [-2.007, 7.095, -2.007], [-6.02, 7.095, -2.007], [2.007, 7.095, -2.007], [6.02, 7.095, -2.007], [-8.027, 5.676, -2.007], [4.013, 5.676, -2.007], [-4.013, 5.676, -2.007], [0.0, 5.676, -2.007], [0.0, 9.932, 0.0], [4.013, 4.257, 0.0], [-4.013, 4.257, 0.0], [0.0, 4.257, 0.0], [2.007, 2.838, 0.0], [-2.007, 2.838, 0.0], [-2.007, 8.514, 0.0], [2.007, 8.514, 0.0], [-6.02, 7.095, 2.007], [6.02, 7.095, 2.007], [-2.007, 7.095, 2.007], [2.007, 7.095, 2.007], [4.013, 5.676, 2.007], [0.0, 5.676, 2.007], [-8.027, 5.676, 2.007], [-4.013, 5.676, 2.007], [4.013, 4.257, 4.013], [0.0, 4.257, 4.013], [0.0, 9.932, 4.013], [-4.013, 4.257, 4.013], [-2.007, 2.838, 4.013], [2.007, 8.514, 4.013], [2.007, 2.838, 4.013], [-2.007, 8.514, 4.013], [6.02, 7.095, 6.02], [2.007, 7.095, 6.02], [-6.02, 7.095, 6.02], [-2.007, 7.095, 6.02], [0.0, 5.676, 6.02], [-4.013, 5.676, 6.02], [4.013, 5.676, 6.02], [0.0, 0.0, 6.02], [2.042, 8.562, 7.965], [-0.012, 9.876, 7.98], [3.957, 4.159, 7.976], [-2.016, 8.516, 8.003], [-4.005, 4.292, 8.036], [-1.977, 2.884, 8.037], [1.926, 2.789, 8.08], [0.029, 4.337, 8.124], [6.026, 6.904, 9.85], [2.192, 7.197, 9.976], [3.92, 5.432, 10.03], [-4.002, 5.859, 10.008], [-0.032, 11.129, 10.068], [-1.961, 7.226, 10.073], [1.862, 1.346, 10.115], [0.109, 5.862, 10.144], [-3.321, 3.39, 11.025], [5.126, 6.382, 12.373], [-0.378, 10.409, 12.462], [2.521, 7.998, 12.411], [-2.065, 7.867, 12.461], [-1.142, 3.085, 12.536], [0.646, 5.633, 12.549], [1.512, 1.537, 12.545], [-3.797, 5.462, 12.617], [3.504, 4.147, 12.647], [-6.058, 4.83, 14.061], [0.219, 7.997, 14.079], [-1.566, 5.5, 14.2], [1.121, 3.634, 14.287], [-3.417, 3.016, 14.218], [-4.282, 7.496, 14.263], [5.653, 4.241, 14.37], [-0.59, 1.143, 14.395], [2.844, 6.088, 14.412], [5.117, 6.51, 16.131], [-3.837, 5.209, 16.13], [2.381, 8.401, 16.141], [-1.976, 7.675, 16.154], [-0.101, 10.178, 16.155], [1.661, 1.344, 16.221], [-1.204, 3.37, 16.244], [0.556, 5.876, 16.217], [3.399, 3.902, 16.297], [-3.386, 2.998, 18.101], [-1.611, 5.525, 18.137], [0.212, 8.039, 18.131], [-0.674, 1.083, 18.081], [1.1, 3.615, 18.053], [2.889, 6.166, 18.086], [-6.001, 4.872, 18.14], [-4.198, 7.381, 18.139], [5.61, 4.256, 18.109], [5.116, 6.461, 20.172], [-1.114, 3.289, 20.153], [0.673, 5.799, 20.159], [-0.22, 10.263, 20.188], [1.549, 1.441, 20.163], [3.326, 3.952, 20.148], [2.449, 8.327, 20.191], [-3.796, 5.184, 20.214], [-2.005, 7.73, 20.203], [5.566, 4.257, 22.081], [-0.683, 1.11, 22.107], [1.1, 3.63, 22.15], [0.227, 8.024, 22.077], [-6.022, 4.881, 22.085], [-4.243, 7.414, 22.079], [2.884, 6.147, 22.134], [-3.34, 2.986, 22.106], [-1.548, 5.502, 22.076], [5.136, 6.461, 24.019], [-1.132, 3.32, 24.04], [0.648, 5.851, 24.042], [-0.239, 10.218, 24.022], [1.549, 1.38, 23.994], [3.361, 3.935, 23.996], [2.447, 8.374, 24.037], [-3.782, 5.21, 24.041], [-2.006, 7.715, 24.039], [5.546, 4.261, 26.13], [-0.676, 1.061, 26.09], [1.145, 3.575, 26.024], [0.232, 8.055, 26.12], [-6.036, 4.9, 26.126], [-4.29, 7.442, 26.064], [2.921, 6.141, 26.071], [-3.352, 2.991, 26.098], [-1.556, 5.524, 26.147]]}, "structure_relaxed_in_r2scan": {"lattice_angstrom": [[8.027, 5.676, 0.0], [-8.027, 5.676, 0.0], [-0.87, -1.52, 44.146]], "species": ["Au", "Au", "Au", "Au", "Au", "Au", "Au", "Au", "Au", "Ge", "Hf", "Hf", "Hf", "Hf", "Hf", "Hf", "Hf", "Hf", "Ge", "Ge", "Ge", "Ge", "Ge", "Ge", "Ge", "Ge", "Hf", "Ge", "Ge", "Ge", "Ge", "Ge", "Ge", "Ge", "Ge", "Ge", "Ge", "Ge", "Ge", "Ge", "Ge", "Ge", "Ge", "Ge", "Ge", "Ge", "Ge", "Ge", "Ge", "Ge", "Ge", "Ge", "Ge", "Ge", "Ge", "Ge", "Ge", "Ge", "Ge", "Ge", "Ge", "Ge", "Ge", "Ge", "Ge", "Ge", "Ge", "Ge", "Ge", "Ge", "Ge", "Ge", "Ge", "Ge", "Ge", "Ge", "Ge", "Ge", "Ge", "Ge", "Ge", "Ge", "Ge", "Ge", "Ge", "Ge", "Ge", "Ge", "Ge", "Ge", "Ge", "Ge", "Ge", "Ge", "Ge", "Ge", "Ge", "Ge", "Ge", "Ge", "Ge", "Ge", "Ge", "Ge", "Ge", "Ge", "Ge", "Ge", "Ge", "Ge", "Ge", "Ge", "Ge", "Ge", "Ge", "Hf", "Hf", "Ge", "Ge", "Ge", "Ge", "Ge", "Ge", "Ge", "Ge", "Hf", "Hf", "Hf", "Hf", "Hf", "Hf", "Hf", "Hf", "Hf", "Au", "Au", "Au", "Au", "Au", "Au", "Au", "Au", "Au", "Hf", "Hf", "Hf", "Hf", "Hf", "Hf", "Hf", "Hf", "Hf", "Hf", "Hf", "Hf", "Hf", "Hf", "Hf", "Hf", "Hf", "Hf", "Au", "Au", "Au", "Au", "Au", "Au", "Au", "Au", "Au", "Hf", "Hf", "Hf", "Hf", "Hf", "Hf", "Hf", "Hf", "Hf", "Hf", "Hf", "Hf", "Hf", "Hf", "Hf", "Hf", "Hf", "Hf"], "cartesian_positions_angstrom": [[1.733, 7.321, -16.256], [-0.15, 4.745, -16.245], [-2.999, 6.787, -16.148], [-1.304, 9.342, -16.021], [-7.308, 6.078, -16.022], [2.386, 2.968, -16.066], [-2.076, 2.393, -16.063], [4.103, 5.532, -16.027], [-4.571, 4.208, -16.013], [-0.599, 7.097, -14.386], [1.075, 9.339, -14.342], [-3.548, 8.939, -14.224], [6.33, 5.915, -14.216], [0.237, 2.632, -14.182], [-2.193, 4.71, -14.161], [-5.094, 6.28, -14.074], [1.813, 5.362, -14.051], [3.822, 7.742, -14.028], [-7.462, 5.822, -12.775], [-2.591, 6.946, -12.727], [4.245, 5.266, -12.387], [-1.908, 2.441, -12.282], [2.29, 2.772, -12.293], [-4.346, 4.161, -12.2], [1.671, 7.857, -12.208], [-0.018, 4.477, -12.139], [-1.142, 9.29, -12.189], [7.961, 5.578, -10.179], [-1.946, 7.149, -10.183], [2.005, 1.454, -10.101], [-4.033, 5.618, -10.1], [4.055, 5.769, -9.997], [-1.954, 1.489, -9.976], [1.937, 7.013, -9.939], [-0.056, 5.585, -9.931], [-2.004, 8.498, -8.059], [0.005, 9.958, -8.045], [4.027, 4.253, -8.051], [2.026, 2.816, -8.04], [1.988, 8.53, -8.016], [-4.026, 4.269, -8.03], [-2.014, 2.87, -7.983], [0.006, 4.2, -7.955], [2.007, 7.095, -6.02], [-2.007, 7.095, -6.02], [6.02, 7.095, -6.02], [-6.02, 7.095, -6.02], [-4.013, 5.676, -6.02], [0.0, 0.0, -6.02], [0.0, 5.676, -6.02], [4.013, 5.676, -6.02], [-4.013, 4.257, -4.013], [0.0, 9.932, -4.013], [0.0, 4.257, -4.013], [4.013, 4.257, -4.013], [-2.007, 8.514, -4.013], [2.007, 2.838, -4.013], [2.007, 8.514, -4.013], [-2.007, 2.838, -4.013], [-2.007, 7.095, -2.007], [-6.02, 7.095, -2.007], [2.007, 7.095, -2.007], [6.02, 7.095, -2.007], [-8.027, 5.676, -2.007], [4.013, 5.676, -2.007], [-4.013, 5.676, -2.007], [0.0, 5.676, -2.007], [0.0, 9.932, 0.0], [4.013, 4.257, 0.0], [-4.013, 4.257, 0.0], [0.0, 4.257, 0.0], [2.007, 2.838, 0.0], [-2.007, 2.838, 0.0], [-2.007, 8.514, 0.0], [2.007, 8.514, 0.0], [-6.02, 7.095, 2.007], [6.02, 7.095, 2.007], [-2.007, 7.095, 2.007], [2.007, 7.095, 2.007], [4.013, 5.676, 2.007], [0.0, 5.676, 2.007], [-8.027, 5.676, 2.007], [-4.013, 5.676, 2.007], [4.013, 4.257, 4.013], [0.0, 4.257, 4.013], [0.0, 9.932, 4.013], [-4.013, 4.257, 4.013], [-2.007, 2.838, 4.013], [2.007, 8.514, 4.013], [2.007, 2.838, 4.013], [-2.007, 8.514, 4.013], [6.02, 7.095, 6.02], [2.007, 7.095, 6.02], [-6.02, 7.095, 6.02], [-2.007, 7.095, 6.02], [0.0, 5.676, 6.02], [-4.013, 5.676, 6.02], [4.013, 5.676, 6.02], [0.0, 0.0, 6.02], [2.051, 8.539, 7.99], [-0.005, 9.864, 7.98], [3.982, 4.157, 7.98], [-2.003, 8.495, 8.003], [-4.034, 4.316, 8.036], [-1.998, 2.902, 8.0], [1.942, 2.804, 8.056], [0.034, 4.335, 8.119], [5.965, 6.887, 9.767], [2.173, 7.181, 10.001], [3.892, 5.382, 10.052], [-4.073, 5.858, 10.001], [-0.088, 11.157, 10.03], [-1.999, 7.194, 10.067], [1.812, 1.372, 10.074], [0.089, 5.835, 10.126], [-2.941, 3.534, 10.968], [5.182, 6.496, 12.305], [-0.356, 10.459, 12.451], [2.656, 8.104, 12.306], [-2.038, 7.916, 12.446], [-0.934, 3.098, 12.577], [0.681, 5.579, 12.529], [1.54, 1.661, 12.524], [-3.821, 5.456, 12.587], [3.455, 4.16, 12.482], [-6.065, 4.901, 14.098], [0.277, 8.045, 14.055], [-1.543, 5.591, 14.186], [1.147, 3.638, 14.412], [-3.382, 3.112, 14.162], [-4.257, 7.516, 14.245], [5.65, 4.252, 14.347], [-0.572, 1.128, 14.464], [2.833, 6.157, 14.337], [5.071, 6.589, 16.015], [-3.788, 5.239, 16.14], [2.434, 8.439, 16.104], [-1.953, 7.705, 16.165], [-0.068, 10.148, 16.163], [1.721, 1.33, 16.227], [-1.251, 3.452, 16.206], [0.58, 5.934, 16.186], [3.447, 3.933, 16.268], [-3.355, 3.02, 18.083], [-1.564, 5.554, 18.134], [0.248, 8.065, 18.144], [-0.657, 1.127, 18.033], [1.117, 3.65, 18.012], [2.913, 6.195, 18.056], [-5.978, 4.887, 18.142], [-4.178, 7.419, 18.11], [5.63, 4.298, 18.064], [5.149, 6.486, 20.168], [-1.084, 3.309, 20.162], [0.708, 5.818, 20.182], [-0.206, 10.308, 20.202], [1.568, 1.476, 20.162], [3.353, 3.984, 20.143], [2.485, 8.349, 20.221], [-3.77, 5.22, 20.223], [-1.991, 7.772, 20.21], [5.588, 4.284, 22.097], [-0.647, 1.144, 22.142], [1.125, 3.653, 22.164], [0.248, 8.053, 22.053], [-6.006, 4.915, 22.086], [-4.228, 7.438, 22.098], [2.908, 6.162, 22.161], [-3.304, 3.012, 22.127], [-1.526, 5.536, 22.072], [5.164, 6.484, 24.017], [-1.103, 3.361, 24.048], [0.662, 5.885, 24.051], [-0.214, 10.239, 24.035], [1.578, 1.409, 24.01], [3.387, 3.952, 24.001], [2.453, 8.396, 24.032], [-3.762, 5.235, 24.045], [-1.975, 7.739, 24.053], [5.574, 4.276, 26.164], [-0.65, 1.095, 26.112], [1.164, 3.624, 26.055], [0.239, 8.081, 26.168], [-6.014, 4.91, 26.154], [-4.244, 7.454, 26.112], [2.95, 6.174, 26.08], [-3.335, 3.021, 26.11], [-1.55, 5.567, 26.201]]}}], "notes_on_the_results": {"notes": ["at electron barriers under 0.28 eV the Fermi level is inside r²SCAN's own conduction band, whose electrons may hold the barrier up", "in 3 of its 4 cells the two crystals have mixed, so the interface isn't abrupt: the barrier there is that of the mixed layer found, and not of the contact's own crystal and face, and the interface energy includes the heat of that reaction, as far as this thin cell and short search let it go", "the search could add or remove atoms at the chemical potentials given, as if from a reservoir, and the interface energy includes what that gained; had the two crystals been their only source, with pure elements left over, the same cells would give 0.50 J/m², or less if those elements reacted in turn"]}, "run_times": ["structure search with the learned potential PET-MAD, 4 runs (182 to 242 atoms): 604 to 1,101 s each on 16 vCPUs (AMD EPYC, Intel Xeon).", "r²SCAN relaxation in our DFT code, 4 runs (182 to 242 atoms): 527 to 1,799 s each on 60 vCPUs (AMD EPYC, Intel Xeon).", "r²SCAN single point in our DFT code (182 atoms): 1,151 s on 60 vCPUs (AMD EPYC).", "r²SCAN single point in our DFT code, 3 runs (188 to 242 atoms): 394 to 648 s each on 60 vCPUs (AMD EPYC, Intel Xeon)."]}